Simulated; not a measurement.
{"formula": "YCuSe2", "space_group": "C2/m", "property": "point defect", "of": {"defect": "interstitial Cu"}, "method": {"name": "HSE06 supercell at one k-point, with the atoms held where r²SCAN left them after a search in PBEsol, and corrected for its size", "program": "VASP 6.6.1, with our DFT code for the band gap and the permittivities, and pydefect 0.10.1 for the correction"}, "notes": ["Charges from +3 to −1 were calculated, in a supercell of 48 atoms whose images lie 9.6 Å apart. There, at one mean-value k-point, away from Γ, VASP relaxed nine defect structures with PBEsol, and then, with r²SCAN, the best at each charge that the defect held. A relaxation stops, often at its first step in the second functional, once it is predicted to gain under 4 meV more in the first or 8 meV in the second, and that gain is counted. One that runs out of steps may have up to 50 meV left. The size correction (after Kumagai and Oba) uses a static permittivity of 11.2 to 15.9 by axis.", "Where Cu has a partly filled d or f shell, its levels are less sure, since its structures and spins come from semilocal functionals, and a hybrid too can misplace such a shell.", "Only its likeliest places were calculated, so a lower one may have been missed. Only the nearest neighbours are listed, so longer bonds may be left out.", "A shallow level's depth isn't the hybrid's own, since the model takes its mass and permittivity from the study in r²SCAN.", "The remaining notes are on the crystal's structure and ground state.", "r²SCAN puts Cu's and Ag's filled d levels too high, so such a compound's gap is typically 0.6 to 1.1 eV too narrow, and can close."], "caution": "Some of these results are doubtful; see the notes after them.", "structure": {"cell": {"a": 14.556, "b": 4.07, "c": 7.088, "beta": 117.98}, "sites": [["Y", "4i", 0.2496, 0, 0.255], ["Cu", "4i", 0.0642, 0, 0.4056], ["Se", "4i", 0.1267, 0, 0.7954], ["Se", "4i", 0.3805, 0, 0.7058]], "relaxed_in": "r²SCAN", "starting_structure": "a guess, made by putting other elements into another crystal's structure, and relaxing or resizing it with learned potentials"}, "values": {"host_band_gap_eV": 1.97, "stable_charges": [1, 0], "transition_levels": [{"charges": "+1/0", "above_valence_band_eV": 1.91, "below_conduction_band_eV": 0.06, "kind": "shallow donor"}]}, "ground_state": {"method": "r²SCAN", "program": "our DFT code", "energy_above_hull_meV_per_atom": 3, "magnetic_order": "none"}, "notes_on_the_results": {"notes": ["VASP then ran HSE06 on two of the defect's structures and on the perfect cell, with the atoms held. Those are the states that were stable in r²SCAN or might become so, with any other spin that lay lowest in PBEsol but that neither of the two could hold, and the hybrid hasn't tested any other charge. The valence-band top is the perfect cell's highest level, moved by r²SCAN's step from its k-point to the true top, and the gap of 2.0 eV is HSE06's by our DFT code.", "As the Fermi level rises through the gap, the defect's charge goes from +1 to 0. (+1/0) is shallow: no deeper state of its electron was found, and a hydrogen-like model with a calculated band mass of 0.93 free-electron masses binds it by roughly 0.063 eV. No negative state was found to be stable in the gap.", "Counting from the valence-band top, the study from r²SCAN's energies, in the same gap, has (+1/0) shallow, about 0.063 eV from the conduction-band bottom by a hydrogen-like model.", "At a charge of +1, it has 4 Se at 2.44 to 2.48 Å.", "In HSE06 some of the charge is in a band at a charge of 0, so that state is left out.", "These further numbers aren't settled. A state at a charge of 0 isn't counted, since some of the charge is in a band. If it is counted, then by HSE06's own states, at +1 and 0, (+1/0) lies 0.05 eV below the conduction-band bottom. The energy of so spread an electron depends on the cell. At its one k-point, the perfect crystal's lowest empty level lies 0.20 eV above the conduction-band bottom, and the electron gains up to 0.12 eV by exchange with itself."], "on_the_method": {"known_error": "This sort of defect wasn't checked systematically, but donors' levels deeper than 0.1 eV were 0.3 eV from measured ones on average, and anion vacancies' 0.5 eV."}}, "run_times": {"this_property": ["Our DFT code, r²SCAN single point (8 atoms, 48 k-points): 8 s on 4 vCPUs (Intel Xeon).", "Our DFT code, HSE06 single point with band energies (8 atoms, 108 k-points, bands at 2 k-points): 66 s on 16 vCPUs (AMD EPYC).", "Our DFT code, r²SCAN single point with band energies (8 atoms, 108 k-points, bands at 4 k-points): 11 s on 4 vCPUs (Intel Xeon).", "Our DFT code, r²SCAN DFPT Γ-point phonons, permittivity and Born charges with their ground state (8 atoms, 135 k-points, further k-points of its own for the field's response): 59 s on 16 vCPUs (AMD EPYC).", "pydefect, finite-size charge corrections, 10 runs: 2 s each on 4 vCPUs, summing to 20 s.", "Its runs, timed or not, include those on the perfect crystal, and the semilocal search for the defect's structures."]}}